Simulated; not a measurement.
{"formula": "YAu2Al", "space_group": "R-3m", "property": "orbital make-up of the electronic states", "method": {"name": "r²SCAN, with Löwdin's projections of the states", "program": "our DFT code", "known_error": "In our tests on 61 crystals, our DFT code and VASP agreed within 0.05 eV on a centre and 1 point on a share nine times in ten, but another choice of orbitals often changes a share by 10 to 60% of itself, and typically moves a centre by 0.1 eV, or by 0.3 for an early metal's d and 0.7 for a metal's p."}, "notes": ["Our DFT code projects the states on free atoms' orbitals, made orthogonal by Löwdin's method, and our own script averages over energy, so counts and shares are approximate.", "A shell's centre is the mean energy of the middle 80% of its filled states, over all its element's atoms, and its marks are the means around their 10% and 90% points. Its count includes its share of the bonds, so a formally empty shell has one too.", "Energies are from the Fermi level, and states are counted down to −12 eV, or −17 for Y 4d and Al 3p. A shell may have gaps between its marks, so its centre is a mean and needn't be a level. Weight in a distant band can pull a mark far out, and the centre too.", "Densities of states are of both spins, and are converged to about 5%, except beside narrow peaks and in dips. Those at the Fermi level are averaged over about 0.1 eV, so beside a steep edge they take in its tail.", "The rest of the states lies in shells that aren't named, such as most elements' outer s, or in no orbital, as between the atoms. Most metals' empty p shells aren't projected on, so their neighbours' counts and shares take in part of that weight.", "The d shell of Y is wide enough to take in part of the neighbours' states, so its weight in the filled states and at the Fermi level can be too high.", "These states are calculated without spin–orbit coupling, which would split Au 5d."], "values": {"filled_shells": {"Y 4d": {"electrons_per_atom": 2.1, "centre_eV": -2.9, "lower_mark_eV": -6.8, "upper_mark_eV": -0.3}, "Au 5d": {"electrons_per_atom": 9.6, "centre_eV": -5.32, "lower_mark_eV": -6.6, "upper_mark_eV": -4.1}, "Al 3p": {"electrons_per_atom": 2.5, "centre_eV": -3.4, "lower_mark_eV": -7.0, "upper_mark_eV": -0.5}}, "states_at_the_fermi_level_per_eV_per_atom": 0.44, "mean_states_per_eV_per_atom_in_ranges_from_the_fermi_level": {"−1.5 to 0 eV": 0.43, "−0.3 to 0 eV": 0.44, "0 to 0.3 eV": 0.48, "0 to 1.5 eV": 0.43}, "shares_at_the_fermi_level_percent": {"Y 4d": 41, "Al 3p": 26, "Au 5d": 8, "the rest": 26}, "states_at_the_fermi_level_per_eV_per_atom_of_its_element": {"Y 4d": 0.71, "Au 5d": 0.07, "Al 3p": 0.45}}, "structure": {"cell": {"a": 4.484, "c": 13.951}, "sites": [["Y", "3a", 0, 0, 0], ["Au", "6c", 0, 0, 0.2197], ["Al", "3b", 0, 0, 0.5]], "relaxed_in": "r²SCAN", "starting_structure": "a calculated one from the Alexandria database"}, "ground_state": {"method": "r²SCAN", "program": "our DFT code", "energy_above_hull_meV_per_atom": 71, "magnetic_order": "none"}, "notes_on_the_results": {"notes": ["Within 1.5 eV of the Fermi level the density of states, per eV and atom and averaged over about 0.1 eV, is highest (0.57) at +0.30 eV. Within 1.5 eV of the Fermi level it is lowest (0.30) at the lower end of that range.", "The remaining notes are on the crystal's structure and ground state.", "Another structure of this formula, one from Alexandria in space group P6_3/mmc, lies 55 meV per atom below the crystal."]}, "run_times": {"this_property": ["Our DFT code, r²SCAN single point with density of states (4 atoms, 10×10×10 k-mesh, 18×18×18 k-mesh for the density of states): 35 s on 4 vCPUs (Intel Xeon)."]}}